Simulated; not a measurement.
{"material": "amorphous SiO₂/largely crystalline HfO₂ with an oxide layer of 50% Ba and 50% Nb", "family": "dipole layers between amorphous silica and largely crystalline hafnia", "design": {"dopant": "Ba", "codopant": "Nb", "share": 50}, "added_cations_1e14_per_cm2": {"Ba": 3.63, "Nb": 3.63}, "method": "Learned potentials made this structure. NEP89 quenched the two films, and PET-MAD relaxed them, and then, with every mass set to 25 u, melted the middle of the stack at 5000 K, held it at 3200 K for 4.5 ps, cooled it to 1400 K in 9 ps and then to 100 K, and relaxed it. r²SCAN at 500 eV (PAW, Γ point, dipole correction) then relaxed it for up to 12 steps, towards 0.12 eV/Å. Atoms tagged 0 stayed where the potentials put them, and those tagged 2 moved as one body. The undoped stacks' and crystalline oxides' values were calculated beforehand in the DFT code, with the same PAW files. A threshold shift is the vacuum step of a blank, which is the same stack with a layer of HfO₂, less this stack's.", "check_against_measurements": "This method missed its check: for six elements, differences between mean shifts were 0.32 V off, where 0.25 was allowed and predicting no change gives 0.44. That supports a large change's direction, and not its size. The other quantities are unchecked. No measured shift was compared for Ba. No measured shift was compared for Nb.", "limits": "There is no silicon channel, gate metal or fixed charge, and the layer was put at the interface by hand. The potentials have no explicit long-range electrostatics. PET-MAD's energies favour large dipoles more than r²SCAN's do, so it probably exaggerates differences between layers. The slab's free faces can set its gap. The melt's height is fixed by an assumed volume for each oxide, which the added thickness mostly repeats.", "note": "This is one small glass. Its step scatters from glass to glass by 0.6 to 1.2 V, depending on the layer, so only the mean of many is a prediction. A state's shares are as the DFT code divides it among the atoms, and another division would give other shares.", "zero_of_the_shifts": "The blank only adds HfO₂ to HfO₂, which should shift nothing, yet its vacuum step lies 0.26 ± 0.05 V from that of the stack with no layer, for an unknown cause. So the zero of these shifts is unsure by about that much, and those from the blank were mostly more negative than the measured ones.", "threshold_shift_of_all_cells_V": {"mean": -0.804, "standard_error": 0.074, "cells": 128, "mean_from_the_stack_with_no_layer": -0.539}, "r2SCAN": {"vacuum_step_hafnia_less_silica_eV": -1.522, "slab_gap_eV": 2.824, "highest_filled_state_shares": {"Si": 0.04, "O": 0.91, "Hf": 0.0, "Nb": 0.0, "Ba": 0.04}, "lowest_empty_state_shares": {"Si": 0.0, "O": 0.31, "Hf": 0.06, "Nb": 0.63, "Ba": 0.0}, "threshold_shift_V": 0.56, "largest_force_left_eV_per_angstrom": 0.082, "dopants": {"Ba": {"effective_coordination_number": 5.06, "oxygen_bond_angstrom": 2.712, "share_of_its_oxygens_on_Si": 0.7, "share_of_its_oxygens_on_Hf": 0.26}, "Nb": {"effective_coordination_number": 4.77, "oxygen_bond_angstrom": 1.932, "share_of_its_oxygens_on_Si": 0.26, "share_of_its_oxygens_on_Hf": 0.63}}, "Si_O_Si_bridges": 41, "oxygens_on_one_Si": 14, "O_O_bonds": 0}, "structure_from_the_learned_potentials": {"cell_angstrom": [10.5, 10.5, 30.0], "elements": "Si O Si O O Si Si O Si O O O O Si O Si O O O O Si O Si O O Si Si Si O O O O Si O O Si O O O Si O O O Si O Si O O O O O O O Si Si O O O O O O O Si Si Si O Si O O Si O O Hf Hf Hf Hf Hf O O O Hf Hf O Hf Hf O O O O O O Hf O O O O O O Hf Hf O Hf O O O O O O Hf O O O Hf O Hf O Hf Hf O O O O O Hf O Hf O O O O O Hf Hf O Hf Hf O O O O O O O O Nb O O Ba Ba O O Ba O O O O O O O O O Nb O Nb Ba Nb", "tags": "1111001010010000000001011110000101010010101000101011001100011111111100112221222221112211211212121111121211121212221211212212121212211221211121221111111111111111111111", "positions_angstrom": [[6.898, 4.709, 9.266], [6.299, 10.034, 15.9], [0.15, 5.971, 12.493], [2.607, 3.833, 10.04], [0.617, 8.298, 5.885], [5.634, 7.336, 8.566], [3.934, 3.027, 15.886], [6.863, 6.361, 9.015], [9.62, 9.932, 11.012], [8.092, 10.269, 7.961], [0.619, 5.64, 6.021], [4.796, 7.815, 9.87], [3.835, 1.949, 5.395], [0.667, 4.243, 6.851], [4.625, 6.351, 7.74], [8.202, 0.136, 6.367], [4.425, 3.103, 7.636], [7.179, 9.641, 5.555], [0.771, 4.534, 8.449], [8.822, 2.155, 8.596], [4.677, 1.736, 8.475], [5.321, 4.351, 9.729], [8.435, 2.931, 7.229], [2.353, 8.851, 9.72], [7.814, 4.199, 10.448], [2.46, 7.913, 13.335], [4.15, 3.509, 10.507], [1.352, 7.004, 6.481], [7.817, 1.752, 6.244], [5.42, 7.312, 5.393], [9.778, 3.491, 6.529], [0.182, 0.534, 11.417], [3.579, 0.453, 6.038], [9.587, 6.006, 15.882], [2.006, 3.444, 6.418], [3.286, 7.744, 10.433], [9.753, 10.49, 5.887], [1.272, 7.04, 8.114], [0.476, 5.122, 11.102], [5.799, 8.831, 5.96], [4.264, 3.55, 12.075], [2.869, 7.014, 5.932], [10.494, 8.532, 16.366], [7.788, 0.97, 9.01], [6.238, 1.427, 8.799], [0.658, 9.84, 6.383], [8.568, 8.052, 14.57], [2.009, 0.063, 5.828], [9.132, 6.471, 12.499], [0.725, 9.852, 7.992], [8.286, 0.358, 10.428], [10.24, 3.497, 15.953], [3.978, 0.544, 7.616], [3.627, 3.347, 6.241], [8.271, 7.826, 12.951], [4.245, 4.615, 15.52], [5.976, 8.555, 7.553], [4.214, 4.76, 5.642], [7.401, 4.099, 7.752], [6.756, 7.548, 12.706], [10.201, 8.707, 9.995], [4.119, 1.922, 9.979], [9.248, 7.63, 15.955], [1.568, 5.028, 9.844], [0.264, 4.953, 15.392], [3.065, 2.226, 14.845], [0.951, 8.567, 8.967], [9.08, 5.919, 19.335], [4.566, 9.791, 5.477], [4.319, 6.324, 6.137], [0.281, 4.885, 13.736], [2.548, 6.316, 10.199], [6.848, 4.393, 23.075], [9.435, 2.64, 24.173], [4.184, 9.642, 24.166], [2.599, 4.273, 18.957], [9.437, 9.639, 24.171], [8.288, 0.893, 24.599], [5.438, 6.141, 22.59], [2.717, 6.142, 22.786], [1.601, 4.393, 23.077], [5.389, 6.121, 20.474], [1.181, 2.697, 18.854], [0.018, 2.498, 20.442], [9.434, 6.138, 24.173], [5.479, 4.395, 24.55], [9.542, 8.153, 20.441], [0.667, 0.826, 17.288], [0.228, 7.895, 24.539], [5.233, 7.091, 15.948], [6.507, 4.406, 20.955], [1.601, 7.893, 23.07], [9.459, 0.53, 20.124], [8.287, 4.393, 24.601], [3.198, 6.785, 14.203], [0.228, 4.388, 24.547], [8.094, 7.768, 17.152], [1.656, 9.573, 18.897], [2.805, 7.817, 18.913], [6.07, 8.477, 17.032], [5.783, 1.014, 13.48], [6.85, 7.888, 23.071], [3.695, 5.933, 18.016], [2.714, 2.645, 22.79], [6.447, 0.903, 20.868], [3.426, 2.487, 19.756], [6.266, 2.498, 18.808], [0.19, 2.635, 22.591], [5.276, 2.79, 20.469], [7.969, 6.139, 22.779], [6.729, 7.838, 20.945], [5.435, 2.651, 22.59], [6.851, 0.893, 23.071], [2.714, 9.643, 22.778], [0.387, 9.666, 20.499], [5.477, 0.894, 24.538], [7.776, 1.169, 19.134], [5.34, 9.501, 20.276], [8.288, 7.885, 24.599], [1.507, 6.154, 19.004], [7.963, 2.644, 22.785], [3.038, 7.896, 24.596], [4.024, 4.677, 20.346], [4.185, 2.644, 24.176], [1.489, 7.879, 20.922], [1.598, 0.892, 23.072], [3.27, 3.088, 17.387], [3.038, 0.891, 24.597], [3.134, 0.322, 17.095], [0.186, 9.644, 22.586], [5.478, 7.893, 24.542], [8.002, 7.637, 19.305], [1.558, 9.753, 16.09], [3.037, 4.396, 24.607], [4.186, 6.143, 24.175], [0.176, 6.263, 20.465], [5.437, 9.638, 22.583], [3.853, 0.175, 19.838], [1.661, 5.365, 16.039], [6.395, 6.49, 18.761], [0.193, 6.138, 22.592], [1.031, 4.364, 20.86], [0.228, 0.888, 24.545], [7.96, 9.64, 22.789], [3.457, 6.296, 16.121], [3.398, 8.153, 12.005], [4.126, 7.743, 20.517], [9.242, 2.714, 11.792], [7.686, 4.408, 17.681], [8.336, 1.825, 14.634], [8.818, 2.896, 19.553], [5.396, 5.61, 13.117], [8.937, 9.116, 12.227], [7.019, 9.567, 18.915], [8.396, 1.241, 17.189], [2.26, 9.263, 14.193], [4.644, 8.733, 18.35], [1.092, 7.251, 12.745], [2.599, 7.993, 16.782], [0.25, 0.482, 14.865], [5.539, 2.498, 15.953], [2.542, 1.05, 18.659], [1.377, 0.936, 20.923], [9.921, 1.59, 16.052], [3.1, 1.099, 12.671], [6.577, 1.192, 15.026]]}, "structure_after_r2SCAN": {"cell_angstrom": [10.5, 10.5, 30.0], "elements": "Si O Si O O Si Si O Si O O O O Si O Si O O O O Si O Si O O Si Si Si O O O O Si O O Si O O O Si O O O Si O Si O O O O O O O Si Si O O O O O O O Si Si Si O Si O O Si O O Hf Hf Hf Hf Hf O O O Hf Hf O Hf Hf O O O O O O Hf O O O O O O Hf Hf O Hf O O O O O O Hf O O O Hf O Hf O Hf Hf O O O O O Hf O Hf O O O O O Hf Hf O Hf Hf O O O O O O O O Nb O O Ba Ba O O Ba O O O O O O O O O Nb O Nb Ba Nb", "tags": "1111001010010000000001011110000101010010101000101011001100011111111100112221222221112211211212121111121211121212221211212212121212211221211121221111111111111111111111", "positions_angstrom": [[6.896, 4.706, 9.266], [6.293, 9.723, 15.529], [0.138, 5.886, 12.38], [2.63, 3.801, 9.995], [0.617, 8.298, 5.885], [5.634, 7.336, 8.566], [3.948, 2.716, 15.6], [6.863, 6.361, 9.015], [9.632, 9.886, 10.972], [8.092, 10.269, 7.961], [0.619, 5.64, 6.021], [4.804, 7.857, 9.844], [3.835, 1.949, 5.395], [0.667, 4.243, 6.851], [4.625, 6.351, 7.74], [8.202, 0.136, 6.367], [4.425, 3.103, 7.636], [7.179, 9.641, 5.555], [0.771, 4.534, 8.449], [8.822, 2.155, 8.596], [4.677, 1.736, 8.475], [5.321, 4.337, 9.743], [8.435, 2.931, 7.229], [2.344, 8.836, 9.706], [7.798, 4.188, 10.456], [2.484, 7.732, 13.24], [4.15, 3.472, 10.507], [1.352, 7.004, 6.481], [7.817, 1.752, 6.244], [5.42, 7.312, 5.393], [9.778, 3.491, 6.529], [0.234, 0.454, 11.366], [3.579, 0.453, 6.038], [9.615, 5.703, 15.702], [2.006, 3.444, 6.418], [3.296, 7.72, 10.378], [9.753, 10.49, 5.887], [1.272, 7.04, 8.114], [0.495, 5.08, 10.998], [5.799, 8.831, 5.96], [4.247, 3.482, 12.07], [2.869, 7.014, 5.932], [10.521, 8.186, 16.256], [7.788, 0.97, 9.01], [6.238, 1.427, 8.799], [0.658, 9.84, 6.383], [8.618, 7.82, 14.415], [2.009, 0.063, 5.828], [9.121, 6.378, 12.318], [0.725, 9.852, 7.992], [8.315, 0.352, 10.416], [10.255, 3.186, 15.652], [3.978, 0.544, 7.616], [3.627, 3.347, 6.241], [8.278, 7.732, 12.801], [4.282, 4.304, 15.256], [5.976, 8.555, 7.553], [4.214, 4.76, 5.642], [7.401, 4.099, 7.752], [6.758, 7.515, 12.542], [10.183, 8.656, 9.957], [4.117, 1.889, 9.974], [9.285, 7.322, 15.771], [1.612, 5.006, 9.794], [0.296, 4.66, 15.196], [3.009, 1.935, 14.61], [0.944, 8.552, 8.947], [9.104, 5.563, 19.026], [4.566, 9.791, 5.477], [4.319, 6.324, 6.137], [0.277, 4.725, 13.545], [2.603, 6.28, 10.136], [6.855, 4.055, 22.73], [9.442, 2.302, 23.829], [4.192, 9.304, 23.821], [2.624, 3.955, 18.667], [9.444, 9.302, 23.826], [8.296, 0.555, 24.254], [5.446, 5.803, 22.246], [2.724, 5.804, 22.441], [1.608, 4.055, 22.732], [5.375, 5.776, 20.126], [1.196, 2.43, 18.545], [0.021, 2.172, 20.102], [9.442, 5.801, 23.828], [5.486, 4.058, 24.205], [9.567, 7.812, 20.092], [0.703, 0.589, 17.028], [0.236, 7.557, 24.195], [5.287, 6.761, 15.665], [6.537, 4.073, 20.614], [1.609, 7.555, 22.725], [9.458, 0.201, 19.816], [8.294, 4.055, 24.256], [3.207, 6.518, 13.994], [0.235, 4.05, 24.202], [8.086, 7.448, 16.902], [1.603, 9.218, 18.491], [2.826, 7.496, 18.627], [6.104, 8.203, 16.704], [5.769, 0.784, 13.144], [6.858, 7.55, 22.726], [3.766, 5.634, 17.79], [2.721, 2.307, 22.445], [6.451, 0.566, 20.534], [3.456, 2.129, 19.47], [6.278, 2.137, 18.472], [0.197, 2.297, 22.246], [5.316, 2.464, 20.142], [7.976, 5.801, 22.435], [6.734, 7.493, 20.614], [5.443, 2.313, 22.245], [6.859, 0.555, 22.727], [2.721, 9.306, 22.433], [0.387, 9.332, 20.138], [5.485, 0.556, 24.194], [7.784, 0.808, 18.804], [5.349, 9.165, 19.95], [8.295, 7.548, 24.254], [1.53, 5.825, 18.681], [7.971, 2.306, 22.44], [3.045, 7.558, 24.252], [4.039, 4.31, 20.069], [4.192, 2.306, 23.831], [1.515, 7.568, 20.575], [1.606, 0.554, 22.727], [3.338, 2.79, 17.126], [3.045, 0.553, 24.252], [3.202, 0.023, 16.851], [0.194, 9.306, 22.241], [5.486, 7.555, 24.198], [8.003, 7.265, 19.006], [1.559, 9.439, 15.974], [3.045, 4.058, 24.262], [4.194, 5.805, 23.831], [0.198, 5.931, 20.124], [5.444, 9.3, 22.238], [3.796, -0.237, 19.557], [1.707, 5.026, 15.84], [6.437, 6.086, 18.456], [0.201, 5.8, 22.248], [1.058, 4.036, 20.544], [0.235, 0.55, 24.2], [7.968, 9.302, 22.444], [3.51, 5.97, 15.876], [3.403, 8.098, 11.946], [4.144, 7.405, 20.224], [9.359, 2.676, 11.679], [7.709, 4.048, 17.359], [8.346, 1.594, 14.339], [8.831, 2.547, 19.196], [5.56, 5.46, 12.977], [8.954, 9.064, 12.179], [7.037, 9.232, 18.594], [8.4, 0.85, 16.868], [2.331, 9.06, 14.121], [4.691, 8.385, 18.05], [1.067, 7.164, 12.675], [2.639, 7.658, 16.527], [0.167, 0.04, 14.66], [5.537, 2.156, 15.636], [2.56, 0.758, 18.377], [1.384, 0.601, 20.556], [9.91, 1.255, 15.751], [3.069, 0.831, 12.433], [6.588, 0.893, 14.676]]}, "run_times": ["melt and quench of 2 cells with the learned potential PET-MAD, 64 runs (166 atoms): 2,887 to 5,037 s each on 4 vCPUs (AMD EPYC, Intel Xeon).", "r²SCAN relaxation, 128 runs (166 atoms): 111 to 1,310 s each on 16 vCPUs (AMD EPYC, Intel Xeon).", "HSE06 single point, 4 runs (166 atoms): 377 to 458 s each on 16 vCPUs (AMD EPYC)."]}